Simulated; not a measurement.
{"formula": "BaSrNi", "space_group": "C2/m", "property": "orbital make-up of the electronic states", "method": {"name": "r²SCAN+rVV10, with Löwdin's projections of the states", "program": "our DFT code", "known_error": "In our tests on 61 crystals, our DFT code and VASP agreed within 0.05 eV on a centre and 1 point on a share nine times in ten, but another choice of orbitals often changes a share by 10 to 60% of itself, and typically moves a centre by 0.1 eV, or by 0.3 for an early metal's d and 0.7 for a metal's p."}, "notes": ["Our DFT code projects the states on free atoms' orbitals, made orthogonal by Löwdin's method, and our own script averages over energy, so counts and shares are approximate.", "A shell's centre is the mean energy of the middle 80% of its filled states, over all its element's atoms, and its marks are the means around their 10% and 90% points. Its count includes its share of the bonds, so a formally empty shell has one too.", "Energies are from the Fermi level, and states are counted down to −12 eV, or −17 for Ba 5p. A shell may have gaps between its marks, so its centre is a mean and needn't be a level. Weight in a distant band can pull a mark far out, and the centre too.", "Densities of states are of both spins, and are converged to about 5%, except beside narrow peaks and in dips. Those at the Fermi level are averaged over about 0.1 eV, so beside a steep edge they take in its tail.", "The rest of the states lies in shells that aren't named, such as most elements' outer s, or in no orbital, as between the atoms. Most metals' empty p shells aren't projected on, so their neighbours' counts and shares take in part of that weight.", "The empty d shells of Ba and Sr are projected on for the shares, and not for the counts.", "The d shells of Ba and Sr are wide enough to take in part of the neighbours' states, so their weight at the Fermi level can be too high.", "These states are calculated without spin–orbit coupling, which would split Ba 5p.", "The remaining notes are on the crystal's structure and ground state.", "r²SCAN+rVV10 can give a metal moments that are too large, or that the real one lacks, and can choose the wrong order."], "values": {"filled_shells": {"Ba 5p": {"electrons_per_atom": 6.0, "centre_eV": -14.22, "lower_mark_eV": -14.4, "upper_mark_eV": -14.1}, "Ni 3d": {"electrons_per_atom": 9.1, "centre_eV": -1.68, "lower_mark_eV": -2.6, "upper_mark_eV": -0.7}}, "states_at_the_fermi_level_per_eV_per_atom": 0.64, "mean_states_per_eV_per_atom_in_ranges_from_the_fermi_level": {"−1.5 to 0 eV": 1.35, "−0.3 to 0 eV": 0.86, "0 to 0.3 eV": 0.69, "0 to 1.5 eV": 1.14}, "shares_at_the_fermi_level_percent": {"Ba 5d": 40, "Sr 4d": 22, "Ni 3d": 19, "the rest": 19}, "states_at_the_fermi_level_per_eV_per_atom_of_its_element": {"Ba 5d": 0.77, "Sr 4d": 0.42, "Ni 3d": 0.38}}, "structure": {"cell": {"a": 16.101, "b": 4.235, "c": 7.158, "beta": 101.84}, "sites": [["Ba", "4i", 0.0908, 0, 0.2782], ["Sr", "4i", 0.3342, 0, 0.2146], ["Ni", "4i", 0.255, 0, 0.5612]], "relaxed_in": "r²SCAN+rVV10", "starting_structure": "a calculated one from the Alexandria database"}, "ground_state": {"method": "r²SCAN+rVV10", "program": "our DFT code", "energy_above_hull_meV_per_atom": 44, "magnetic_order": "antiferromagnetic"}, "notes_on_the_results": {"notes": ["Within 1.5 eV of the Fermi level the density of states, per eV and atom and averaged over about 0.1 eV, is highest (2.23) at −1.40 eV. It stays above half of that from −2.43 to −0.73 eV, which reaches beyond those 1.5 eV. Within 1.5 eV of the Fermi level it is lowest (0.53) at +0.10 eV."]}, "run_times": {"this_property": ["Our DFT code, r²SCAN+rVV10 single point with density of states, with its SCF unconverged, 2 runs (12 atoms, 9×9×9 k-mesh, 16×16×16 k-mesh for the density of states, spin-polarised): 19 to 21 min each on 16 vCPUs (AMD EPYC).", "Our DFT code, r²SCAN+rVV10 single point with density of states, 2 runs (12 atoms, 9×9×9 k-mesh, 16×16×16 k-mesh for the density of states, spin-polarised): 15 to 31 min each on 32 vCPUs (AMD EPYC).", "Together these used 35 vCPU-hours.", "Of these, the runs added for the analysis of the shells (methods run: r²SCAN+rVV10) used 22 vCPU-hours.", "Of these, the runs added for the analysis of the Fermi level (methods run: r²SCAN+rVV10) used 13 vCPU-hours.", "A calculation may also rest on runs that weren't added for it."]}}